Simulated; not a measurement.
{"formula": "Fe3TiO6", "space_group": "P1", "property": "Bader charges", "method": {"name": "r²SCAN+U (U = 2.5 eV on Fe and 1.4 eV on Ti), with Bader's analysis of the density", "program": "our DFT code", "known_error": "In our tests on over 100 crystals, our DFT code's and VASP's mean charges of an element differed by 0.01 e in the median, and by about 0.3 e at most, in perchlorates, where our DFT code's match a calculation with all the electrons."}, "notes": ["Sites are numbered by element in the order of the structure's list, and are given only where an element's atoms differ by 0.05 e or more.", "A Bader charge is not an oxidation state: in a salt it's usually smaller, and in an alloy it also counts how the atoms share the space.", "Our own script averages the atoms' charges, and gives any maximum of the density on a bond between two like atoms of a non-metal or metalloid to those atoms.", "The remaining notes are on the crystal's structure and ground state.", "In our tests on oxides, the gap in r²SCAN with a U missed measured ones by 0.5 eV on average, and was about as often too wide as too narrow.", "r²SCAN+U can choose the wrong magnetic order, or give one to a crystal that really has none.", "With a U, an order of the d orbitals can distort a crystal far more than it really does."], "caution": "The crystal's structure or ground state is in some doubt; see the notes after the results.", "values": {"mean_charges_e": {"Fe": 1.78, "Ti": 2.37, "O": -1.28}, "charges_of_unlike_sites_e": {"Fe1": 1.53, "Fe2": 1.89, "Fe3": 1.9}, "mean_basin_volumes_Å3": {"Fe": 8.2, "Ti": 6.9, "O": 12.0}}, "structure": {"cell": {"a": 5.073, "b": 5.089, "c": 5.433, "alpha": 116.62, "beta": 90.93, "gamma": 119.75}, "sites": [["Fe", "1a", 0, 0, 0], ["Fe", "1a", 0.2185, 0.433, 0.6345], ["Fe", "1a", 0.7194, 0.4384, 0.1285], ["Ti", "1a", 0.5087, 0.0146, 0.5096], ["O", "1a", 0.1246, 0.5553, 0.3323], ["O", "1a", 0.3282, 0.2333, 0.8158], ["O", "1a", 0.4211, 0.215, 0.3218], ["O", "1a", 0.5992, 0.9127, 0.8181], ["O", "1a", 0.7941, 0.9155, 0.3329], ["O", "1a", 0.9122, 0.4987, 0.8107]], "relaxed_in": "r²SCAN+U (U = 2.5 eV on Fe and 1.4 eV on Ti)", "starting_structure": "a calculated one from the Materials Project"}, "ground_state": {"method": "r²SCAN+U", "program": "our DFT code", "energy_above_hull_meV_per_atom": 20, "magnetic_order": "ferrimagnetic"}, "notes_on_the_results": {"notes": ["The remaining notes are on the crystal's structure and ground state.", "The crystal's relaxation began in space group R3 with 10 atoms in the primitive cell, and didn't keep that symmetry."]}, "run_times": {"this_property": ["Our DFT code, r²SCAN+U single point with Bader charges (10 atoms, 448 k-points, spin-polarised): 59 s on 16 vCPUs (AMD EPYC)."]}}